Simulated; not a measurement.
{"formula": "RbGdP4O12", "space_group": "P2_1/c", "property": "magnetic ground state among collinear orders", "method": {"name": "r²SCAN", "program": "dft", "known_error": "On compounds whose moments are Gd's in our tests, it told rightly whether a magnet has a net moment or is an antiferromagnet in 74 of 88, and gave a net moment to 14 of the 68 antiferromagnets. Its competing phases and elements may have used any of our builds. Put on one zero, their energies agreed within 0.13 meV per atom in nine of ten, but about one magnetic run in fifty ended in another state."}, "notes": ["The moments are spins alone, and a site's is that within a sphere whose radius is about 0.4 of its atom's shortest bond.", "The gap in r²SCAN is typically 20 to 30% too narrow, by our tests."], "caution": "Some of these results are doubtful; see the notes after them.", "structure": {"cell": {"a": 10.383, "b": 8.962, "c": 12.834, "beta": 124.71}, "sites": [["Rb", "4e", 0.2387, 0.0664, 0.0434], ["Gd", "4e", 0.3159, 0.7273, 0.8167], ["P", "4e", 0.0246, 0.0253, 0.2768], ["P", "4e", 0.1979, 0.6068, 0.0225], ["P", "4e", 0.3228, 0.172, 0.363], ["P", "4e", 0.3864, 0.0941, 0.7408], ["O", "4e", 0.0382, 0.5462, 0.8979], ["O", "4e", 0.0694, 0.5853, 0.7156], ["O", "4e", 0.1334, 0.5937, 0.3043], ["O", "4e", 0.154, 0.1558, 0.3401], ["O", "4e", 0.1614, 0.7092, 0.0938], ["O", "4e", 0.2647, 0.0496, 0.5958], ["O", "4e", 0.2761, 0.208, 0.7534], ["O", "4e", 0.2997, 0.6618, 0.9838], ["O", "4e", 0.3675, 0.0317, 0.3293], ["O", "4e", 0.4244, 0.5378, 0.3241], ["O", "4e", 0.4267, 0.2422, 0.4897], ["O", "4e", 0.482, 0.6798, 0.745]], "relaxed_in": "r²SCAN", "starting_structure": "a measured one from the Crystallography Open Database"}, "values": {"magnetic_order": "ferromagnetic", "kind_of_order_is_decided_in_this_method": false, "net_moment_μB_per_formula_unit": 7.0, "magnetisation_T": 0.33, "site_moments_μB": {"Gd": 6.88}}, "ground_state": {"method": "r²SCAN", "program": "dft", "energy_above_hull_meV_per_atom": 0}, "notes_on_the_results": {"notes": ["The lowest orders that were compared lie within 1 meV per magnetic atom of each other, so in this method the crystal would order only below about 10 K, if at all, unless other pairs of spins couple more strongly.", "The magnetic order is undecided, since the lowest states are too close to rank with confidence. One of them has opposed spins and no net moment, and the values are for another.", "This is the lowest state found from 11 collinear starts. With the full k-points, and relaxed only where that promised a gain, the best other state, in which the share of Gd–Gd pairs that are opposed is all at 5.73 Å, all at 6.34 Å, none at 6.43 Å and all at 7.30 Å, lies within 0.1 meV per Gd of it."]}}